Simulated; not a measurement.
{"formula": "Ca2NbPt4Ge3", "space_group": "P-4m2", "property": "plasma frequency and Fermi velocity", "method": {"name": "r²SCAN", "program": "The DFT code and BoltzTraP2 26.3.1", "known_error": "In our tests on 28 metals, its plasma frequencies missed the measured ones by 13% in the median and were mostly too high, most of all in the magnets Fe and FeSn, at 1.7 and 2.6 times the measured."}, "notes": ["BoltzTraP2 interpolated the bands from 276 irreducible k-points. The sums over the Fermi surface are at 300 K, without spin–orbit coupling. The plasma frequency is Drude's, unscreened. All electrons are taken to have one mean free path λ, which isn't calculated. Correlations that make electrons heavier are left out."], "values": {"plasma_frequency_eV": 2.45, "rms_fermi_velocity_1e5_m_per_s": 2.45, "resistivity_times_mean_free_path_1e-16_ohm_m2": 22.3, "lowest_plasma_frequency_eV": 2.2, "highest_plasma_frequency_eV": 2.56, "resistivity_times_mean_free_path_along_best_axis_1e-16_ohm_m2": 20.2, "resistivity_times_mean_free_path_along_worst_axis_1e-16_ohm_m2": 28.3}, "structure": {"cell": {"a": 4.135, "c": 11.006}, "sites": [["Ca", "2g", 0, 0.5, 0.2632], ["Nb", "1a", 0, 0, 0], ["Pt", "1c", 0.5, 0.5, 0.5], ["Pt", "1d", 0, 0, 0.5], ["Pt", "2g", 0, 0.5, 0.8585], ["Ge", "1b", 0.5, 0.5, 0], ["Ge", "2g", 0, 0.5, 0.6368]], "relaxed_in": "r²SCAN", "starting_structure": "a calculated one from the Alexandria database"}, "ground_state": {"method": "r²SCAN", "program": "dft", "energy_above_hull_meV_per_atom": 55, "magnetic_order": "none"}, "notes_on_the_results": {"notes": ["The plasma frequency is 2.56 eV in the ab plane and 2.20 along c, with a root mean square of 2.45. On their own k-mesh, these sums have 0.72 states per eV and atom at the Fermi level.", "The resistivity times λ is 20.2 × 10⁻¹⁶ Ω m² in the ab plane and 28.3 along c, with a harmonic mean of 22.3."]}, "run_times": {"this_property": ["r²SCAN single point with band energies (10 atoms, 256 k-points, bands at 50 k-points): 20 s on 4 vCPUs (AMD EPYC).", "r²SCAN single point with band energies, 4 runs (10 atoms, 256 k-points): from 14 s (bands at 115 k-points) to 31 s (bands at 320 k-points) on 16 vCPUs (AMD EPYC), summing to 94 s.", "BoltzTraP2, band interpolation and Boltzmann transport, 3 runs (10 atoms, 6 bands): from 3 s (50 irreducible k-points) to 4 s (276 irreducible k-points) on 4 vCPUs (Intel Xeon), summing to 11 s.", "Together these used 27 vCPU-minutes."]}}